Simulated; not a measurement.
{"formula": "YRh4B", "space_group": "P6/mmm", "property": "optical response and colour of a metal", "method": {"name": "r²SCAN", "program": "dft", "known_error": "In our tests on 21 metals, its reflectance near 633 nm missed the measured one by 4 percentage points in the median, but by 19 to 28 in copper, TiN and AuAl₂, and in an earlier test by 38 in VN."}, "notes": ["The spectrum is that of independent particles, without local fields or spin–orbit coupling. The free electrons' damping isn't calculated, but taken as 0.1 eV. The transitions between bands are smeared by 0.1 eV, and their lifetimes, which would smooth peaks and dips, are left out.", "A reflectance is a flat surface's at normal incidence, and the colour is that of its mirror reflection in daylight. They and ε are means over polarisations. The film is free-standing and has that mean ε, and the sunlight is AM1.5G. The sphere is far smaller than the wavelength, and a value for a range is a mean over photon energy. The dip is the lowest clear local minimum from 390 to 750 nm, and its place is only rough.", "The lowest plasmon is taken as the first energy at which ε₁ rises through zero with an ε₂ under 2, or under 5 if that zero is sharp. The strongest peak of energy loss can lie far higher. Over 8 eV ε₁ often grazes zero, so the plasmon can be many eV wide, and another zero could have counted. Its energy hasn't been tested against measurement."], "values": {"unscreened_plasma_energy_of_free_electrons_eV": 4.46, "least_unscreened_plasma_energy_over_polarisations_eV": 3.9, "polarisation_of_plasmon_and_onset": "along c", "lowest_plasmon_eV": 22.23, "interband_onset_eV": null, "reflectance_percent": {"450 nm": 62, "550 nm": 59, "633 nm": 63, "650 nm": 64}, "permittivity_at_633_nm": {"ε1": -7.2, "ε2": 24}, "dip_in_reflectance": {"wavelength_nm": 560, "reflectance_percent": 59}, "interband_ε2": {"0.5 eV": 79, "0.75 eV": 56, "1 eV": 37, "1.25 eV": 29, "1.5 eV": 33, "2 eV": 23, "3 eV": 15, "5 eV": 6.3}, "plasmonic_quality_−ε1/ε2_at_633_nm": 0.3, "colour_CIELAB": {"L*": 82, "a*": 2, "b*": -2, "C*": 3}, "sunlight_absorbed_by_an_opaque_piece_percent": 35, "daylight_through_a_10_nm_film_percent": 18, "width_of_hyperbolic_range_eV": 0.0, "absorption_of_a_small_sphere_in_water_um2_per_um3": {"400 to 700 nm": 12, "700 to 1350 nm": 4.1}, "mean_interband_ε2_from_800_to_2500_nm": 43}, "structure": {"cell": {"a": 5.306, "c": 7.38}, "sites": [["Y", "1a", 0, 0, 0], ["Y", "1b", 0, 0, 0.5], ["Rh", "2c", "1/3", "2/3", 0], ["Rh", "6i", 0.5, 0, 0.2963], ["B", "2d", "1/3", "2/3", 0.5]], "relaxed_in": "r²SCAN", "starting_structure": "a calculated one from the Alexandria database"}, "ground_state": {"method": "r²SCAN", "program": "dft", "energy_above_hull_meV_per_atom": 119, "magnetic_order": "none"}, "notes_on_the_results": {"notes": ["The free electrons' plasma energy is 4.46 eV (3.9 across c and 5.4 along c). The plasmon is given for light polarised along c, where the crystal conducts best. That polarisation's ε₁ first rises through zero at 9.35 eV, but with an ε₂ of 2.1 that is too damped to count as a plasmon. With such a loss a zero counts only if its width is under a fifth of its energy, and this one's width is 3.87 eV. The lowest zero that is sharp, or has little loss, is the plasmon at 22.23 eV.", "For light polarised along c, the ε₂ of the transitions between bands is already over 1 at 0.3 eV, the lowest energy that is looked at, so no onset is given. A clear window, in which it stays under 1 just above the plasmon, is looked for only where the plasmon lies under 5 eV.", "At 633 nm, by axis, ε is −1.9 + 25i across c and −18 + 22i along c. Depending on the polarisation, it reflects 59% across c and 73% along c, a contrast of 14 points.", "The absorption of a small sphere of it in water has no strong, clear peak between 0.5 and 5 eV, but rises to 85 μm² per μm³ by 5 eV. The sphere's plasmon needs ε₁ near −3.5 and a small ε₂.", "From 1.27 eV to 1.69 eV, ε₁ is negative for one polarisation and positive for another, and that is the widest of several such stretches. But to count as hyperbolic it has to be larger in size than ε₂ in both, and no such range is 0.05 eV wide. Within that stretch it comes nearest at 1.44 eV, where ε is 4.9 + 30i across c and −7.9 + 37i along c."]}, "run_times": {"this_property": ["r²SCAN single point with independent-particle optics (12 atoms, 384 k-points, 189 bands, k·p interpolation between the k-points): 2.3 min on 4 vCPUs (Intel Xeon)."]}}